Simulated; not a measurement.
{"formula": "V3Zn3C", "space_group": "Fd-3m", "property": "plasma frequency and Fermi velocity", "method": {"name": "r²SCAN", "program": "The DFT code and BoltzTraP2 26.3.1", "known_error": "In our tests on 28 metals, its plasma frequencies missed the measured ones by 13% in the median and were mostly too high, most of all in the magnets Fe and FeSn, at 1.7 and 2.6 times the measured."}, "notes": ["BoltzTraP2 interpolated the bands from 364 irreducible k-points. The sums over the Fermi surface are at 300 K, without spin–orbit coupling. The plasma frequency is Drude's, unscreened. All electrons are taken to have one mean free path λ, which isn't calculated. Correlations that make electrons heavier are left out."], "structure": {"origin_choice": 2, "cell": {"a": 11.089}, "sites": [["V", "48f", 0.449, 0.125, 0.125], ["Zn", "16c", 0, 0, 0], ["Zn", "32e", 0.2103, 0.2103, 0.2103], ["C", "16d", 0.5, 0.5, 0.5]], "relaxed_in": "r²SCAN", "starting_structure": "a calculated one from the Alexandria database"}, "values": {"plasma_frequency_eV": 1.19, "rms_fermi_velocity_1e5_m_per_s": 1.66, "resistivity_times_mean_free_path_1e-16_ohm_m2": 61.7}, "ground_state": {"method": "r²SCAN", "program": "dft", "energy_above_hull_meV_per_atom": 3, "magnetic_order": "none"}, "notes_on_the_results": {"notes": ["On their own k-mesh, these sums have 0.24 states per eV and atom at the Fermi level."]}, "run_times": {"this_property": ["r²SCAN single point with band energies, 9 runs (28 atoms, 5×5×5 k-mesh): from 11 s (bands at 35 k-points) to 1.8 min (bands at 320 k-points) on 16 vCPUs, summing to 8.0 min.", "BoltzTraP2, band interpolation and Boltzmann transport, 5 runs (28 atoms, 9 bands): from 3 s (16 irreducible k-points) to 7 s (364 irreducible k-points) on 4 vCPUs (AMD EPYC), summing to 20 s.", "Together these used 2.2 vCPU-hours."]}}